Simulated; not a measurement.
{"formula": "Cu2GaSe2S", "space_group": "Cc", "property": "band gap", "method": {"name": "HSE06, without phonons or spin–orbit coupling", "program": "dft", "known_error": "In our tests HSE06 closed several narrow gaps, of up to 0.3 eV, and an optical one of 0.75 eV. A zero can also be false where the real crystal has a lower symmetry."}, "notes": ["The calculation keeps the crystal's symmetry, so it could miss a gap that needs orbitals or charges to order, or atoms to pair."], "structure": {"cell": {"a": 6.703, "b": 11.556, "c": 6.662, "beta": 110.13}, "sites": [["Cu", "4a", 0, 0.0747, 0], ["Cu", "4a", 0.017, 0.2398, 0.5215], ["Ga", "4a", 0.0344, 0.4133, 0.0265], ["Se", "4a", 0.388, 0.0853, 0.1368], ["Se", "4a", 0.3929, 0.2557, 0.6416], ["S", "4a", 0.3959, 0.4179, 0.141]], "relaxed_in": "r²SCAN", "starting_structure": "a calculated one from the Open Quantum Materials Database"}, "values": {"band_gap_eV": 0.0}, "ground_state": {"method": "r²SCAN", "program": "dft", "energy_above_hull_meV_per_atom": 0, "band_gap_eV": 0.0, "magnetic_order": "none"}, "run_times": {"this_property": ["HSE06 single point with band energies (12 atoms, 4×4×4 k-mesh, bands at 3 k-points): 2.4 min on 16 vCPUs (AMD EPYC).", "HSE06 single point (12 atoms, 4×4×4 k-mesh): 1.7 min on 16 vCPUs (AMD EPYC).", "Together these used 65 vCPU-minutes."]}}